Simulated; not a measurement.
{"material": "amorphous Ti₀.₇Nb₀.₃O₂.₁₅ on GaAs", "family": "amorphous insulators on silicon, germanium and other cubic channels", "design": {"channel": "GaAs", "host": "Ti", "guest": "Nb", "share": 0.3, "nitrogen": 0}, "what": "one cell of amorphous Ti₀.₇Nb₀.₃O₂.₁₅", "formula": "Nb10Ti23O71", "method": "Quenched from the melt with the learned potential PET-MAD, which also gave the vibrations, and relaxed with its cell in r²SCAN (our DFT code). The gap with vibrations is from one snapshot, so its difference from the gap at rest is noisy. A gap is at Γ. It passes over one filled level for every 20 anions, and up to as many empty ones that are spread over fewer than ten atoms. The optical permittivity is from r²SCAN in VASP.", "check_against_measurements": {"summary": "This method failed its check, against internal photoemission from one group on 12 channels and photoemission from seven groups on silicon. Between channels, a change in the insulator's conduction edge over the channel's valence edge was 0.68 eV off (root mean square), where 0.5 was allowed and predicting no change gives 0.70. A change of insulator was 0.69 eV off for electrons, against 0.64, and 0.87 for holes, against 0.92. Without silica, both were about twice as far off as predicting no change. Against internal photoemission, the conduction edges of insulators other than silica lay 0.5 eV too low on silicon, on average, and 0.5 eV too high on germanium. Barriers for holes were 0.7 eV too high on average, and Al₂O₃'s and HfO₂'s on silicon 0.9 to 2.3 eV too high. Nine of the alloy channels weren't compared, SiGe among them. The channel's gap, which the barrier for electrons subtracts, is unchecked, as are the density, the permittivity and the bonds.", "properties": {}}, "caveats": ["By our own rule, a cell is partly crystallised if its cations' strongest Bragg peak is over half a perfect crystal's. Glassy ones have 0.15 to 0.4 of it, and some lie between.", "The hybrid's gaps of these glasses can miss those of real films by about 2 eV either way. Silica's is 9.9 eV against a measured 8.9 (Afanas'ev and Stesmans, 2000)."], "quench_ps": 14.4, "partly_crystallised": false, "density_g_cm3": 3.339, "optical_permittivity_zz": 4.16, "gap_ev": {"r2scan": 3.467, "hse06": 4.623, "dielectric_dependent_pbe0": 5.298, "dielectric_dependent_pbe0_with_vibrations": 5.13}, "cations": {"Nb": {"anions_around": 5.2, "median_bond_angstrom": 1.9}, "Ti": {"anions_around": 4.913, "median_bond_angstrom": 1.892}}, "largest_force_left_ev_angstrom": 0.038, "structure_from_learned_potential": {"lattice_angstrom": [[11.625, 0.0, 0.0], [0.0, 11.625, 0.0], [0.0, 0.0, 11.625]], "sites_fractional": [["Nb", 0.3942, 0.0589, 0.4233], ["Nb", 0.0689, 0.4327, 0.5097], ["O", 0.5193, 0.0938, 0.5065], ["O", 0.9246, 0.6928, 0.2849], ["O", 0.1788, 0.8299, 0.118], ["O", 0.4581, 0.4579, 0.8792], ["O", 0.8451, 0.3597, 0.0255], ["Ti", 0.4578, 0.787, 0.4196], ["O", 0.3561, 0.9037, 0.4532], ["O", 0.0285, 0.4175, 0.6651], ["Nb", 0.4989, 0.8628, 0.9129], ["O", 0.5725, 0.2791, 0.6207], ["O", 0.7551, 0.2118, 0.4912], ["Ti", 0.7245, 0.8059, 0.5189], ["Nb", 0.3199, 0.1081, 0.0134], ["Ti", 0.8032, 0.0696, 0.4452], ["O", 0.9152, 0.0398, 0.5483], ["O", 0.1722, 0.5635, 0.2899], ["O", 0.0066, 0.5182, 0.1114], ["O", 0.2554, 0.0921, 0.8686], ["O", 0.3437, 0.0924, 0.6405], ["Nb", 0.1021, 0.9477, 0.209], ["Ti", 0.0355, 0.6572, 0.8203], ["O", 0.0979, 0.0928, 0.2994], ["Ti", 0.1388, 0.2301, 0.3502], ["O", 0.9678, 0.9441, 0.1378], ["O", 0.3135, 0.8708, 0.9005], ["Ti", 0.5115, 0.1358, 0.6803], ["O", 0.467, 0.2301, 0.7947], ["O", 0.5049, 0.8241, 0.0725], ["O", 0.8955, 0.7919, 0.5085], ["O", 0.8854, 0.9973, 0.7939], ["O", 0.7104, 0.9441, 0.4551], ["O", 0.2504, 0.8597, 0.6776], ["Ti", 0.0943, 0.3739, 0.8058], ["O", 0.8782, 0.2196, 0.7001], ["Ti", 0.341, 0.3676, 0.1571], ["Ti", 0.2023, 0.1794, 0.6103], ["O", 0.6024, 0.6523, 0.1963], ["O", 0.2019, 0.2893, 0.7101], ["O", 0.1716, 0.7096, 0.4786], ["O", 0.4623, 0.9823, 0.7797], ["Ti", 0.5284, 0.3754, 0.7596], ["Ti", 0.2467, 0.7148, 0.6334], ["O", 0.7218, 0.7051, 0.391], ["O", 0.1251, 0.6439, 0.6967], ["O", 0.6661, 0.0975, 0.7118], ["Ti", 0.522, 0.9575, 0.174], ["O", 0.0803, 0.8597, 0.3422], ["O", 0.9915, 0.5672, 0.4755], ["O", 0.7294, 0.857, 0.6727], ["O", 0.6499, 0.9231, 0.9037], ["O", 0.1833, 0.6496, 0.9264], ["Ti", 0.8751, 0.5092, 0.0114], ["O", 0.3852, 0.6764, 0.3152], ["Ti", 0.7322, 0.9663, 0.7756], ["Ti", 0.9586, 0.0839, 0.6903], ["O", 0.2219, 0.4764, 0.5008], ["O", 0.5597, 0.767, 0.5409], ["O", 0.4965, 0.4993, 0.6574], ["Ti", 0.8118, 0.0125, 0.1579], ["O", 0.7715, 0.5573, 0.8937], ["O", 0.7704, 0.8474, 0.1707], ["Ti", 0.951, 0.2456, 0.0307], ["O", 0.0486, 0.3727, 0.3469], ["O", 0.1173, 0.0692, 0.6824], ["O", 0.8036, 0.4319, 0.6059], ["O", 0.9963, 0.5114, 0.8806], ["O", 0.448, 0.4733, 0.2024], ["Nb", 0.3296, 0.5538, 0.8956], ["Ti", 0.4573, 0.6257, 0.1728], ["Ti", 0.4998, 0.6508, 0.6642], ["O", 0.254, 0.309, 0.2713], ["O", 0.271, 0.1646, 0.4454], ["O", 0.8466, 0.0713, 0.2966], ["O", 0.0509, 0.2864, 0.1414], ["O", 0.4521, 0.0215, 0.0276], ["O", 0.2106, 0.0536, 0.111], ["O", 0.2227, 0.4387, 0.866], ["O", 0.2335, 0.4523, 0.0926], ["O", 0.3886, 0.6304, 0.0281], ["O", 0.3762, 0.6702, 0.54], ["Ti", 0.1824, 0.799, 0.965], ["Nb", 0.7445, 0.2871, 0.6359], ["Nb", 0.7829, 0.5491, 0.7355], ["Ti", 0.3055, 0.9841, 0.7603], ["O", 0.0904, 0.2506, 0.5097], ["O", 0.6677, 0.633, 0.674], ["O", 0.6509, 0.0321, 0.1602], ["O", 0.8012, 0.5931, 0.1197], ["O", 0.0308, 0.2611, 0.8921], ["O", 0.5176, 0.7423, 0.8139], ["Ti", 0.1022, 0.4391, 0.1905], ["Nb", 0.0018, 0.7277, 0.4157], ["O", 0.902, 0.6543, 0.7267], ["O", 0.861, 0.1187, 0.0543], ["Nb", 0.7586, 0.7037, 0.2306], ["O", 0.3446, 0.6378, 0.7522], ["Ti", 0.2609, 0.6028, 0.4023], ["O", 0.6834, 0.3821, 0.7777], ["O", 0.3699, 0.2552, 0.0505], ["O", 0.53, 0.8623, 0.3067], ["O", 0.4247, 0.0592, 0.2657], ["O", 0.0469, 0.8048, 0.8876]]}, "structure_after_r2scan": {"lattice_angstrom": [[11.999, -0.326, 0.168], [-0.326, 11.705, 0.0], [0.168, 0.0, 11.222]], "sites_fractional": [["Nb", 0.3946, 0.0566, 0.4295], ["Nb", 0.0735, 0.4355, 0.489], ["O", 0.5175, 0.0983, 0.5108], ["O", 0.932, 0.7103, 0.2853], ["O", 0.1705, 0.8258, 0.1266], ["O", 0.4348, 0.4521, 0.8871], ["O", 0.8499, 0.3449, 0.026], ["Ti", 0.4665, 0.7868, 0.4254], ["O", 0.3682, 0.8996, 0.4602], ["O", 0.0232, 0.4057, 0.6466], ["Nb", 0.487, 0.8599, 0.9166], ["O", 0.5656, 0.2832, 0.6245], ["O", 0.7507, 0.223, 0.4889], ["Ti", 0.731, 0.8074, 0.5252], ["Nb", 0.3344, 0.1019, 0.0172], ["Ti", 0.8011, 0.0803, 0.4545], ["O", 0.9008, 0.0692, 0.5677], ["O", 0.1864, 0.5603, 0.2724], ["O", 0.0175, 0.5184, 0.1065], ["O", 0.2574, 0.081, 0.8757], ["O", 0.3341, 0.088, 0.6387], ["Nb", 0.1057, 0.9495, 0.2153], ["Ti", 0.0297, 0.6485, 0.8199], ["O", 0.091, 0.1023, 0.29], ["Ti", 0.1526, 0.2292, 0.3444], ["O", 0.9775, 0.9461, 0.1417], ["O", 0.3132, 0.8664, 0.9077], ["Ti", 0.5063, 0.1335, 0.6845], ["O", 0.4595, 0.2254, 0.8045], ["O", 0.4994, 0.8208, 0.0814], ["O", 0.8931, 0.7872, 0.5159], ["O", 0.8686, 0.0198, 0.8109], ["O", 0.7169, 0.9443, 0.4625], ["O", 0.2437, 0.8515, 0.6818], ["Ti", 0.0841, 0.3689, 0.7884], ["O", 0.8459, 0.2372, 0.7136], ["Ti", 0.3535, 0.3766, 0.1423], ["Ti", 0.1963, 0.1732, 0.6074], ["O", 0.6149, 0.6593, 0.1729], ["O", 0.1972, 0.2877, 0.7053], ["O", 0.1797, 0.7105, 0.4704], ["O", 0.4565, 0.9799, 0.7751], ["Ti", 0.517, 0.3751, 0.7663], ["Ti", 0.2461, 0.7075, 0.6327], ["O", 0.7253, 0.7033, 0.3898], ["O", 0.1197, 0.6347, 0.692], ["O", 0.6526, 0.0983, 0.7126], ["Ti", 0.5338, 0.9594, 0.178], ["O", 0.0861, 0.8747, 0.3627], ["O", 0.0003, 0.5673, 0.4627], ["O", 0.7306, 0.8589, 0.6818], ["O", 0.6349, 0.9271, 0.9046], ["O", 0.1755, 0.642, 0.9339], ["Ti", 0.8781, 0.4959, 0.0221], ["O", 0.3971, 0.6829, 0.3087], ["Ti", 0.7226, 0.9762, 0.7787], ["Ti", 0.9472, 0.1172, 0.7172], ["O", 0.2221, 0.4842, 0.4946], ["O", 0.5672, 0.7587, 0.5434], ["O", 0.4888, 0.4964, 0.6584], ["Ti", 0.8233, 0.0024, 0.1628], ["O", 0.7758, 0.5537, 0.917], ["O", 0.7848, 0.8398, 0.1618], ["Ti", 0.9529, 0.2379, 0.0146], ["O", 0.0607, 0.3665, 0.3279], ["O", 0.0953, 0.0784, 0.681], ["O", 0.7943, 0.4479, 0.6114], ["O", 0.9871, 0.4986, 0.8744], ["O", 0.4535, 0.4885, 0.1858], ["Nb", 0.3141, 0.5469, 0.9031], ["Ti", 0.4684, 0.6436, 0.159], ["Ti", 0.4944, 0.6472, 0.6667], ["O", 0.2641, 0.3201, 0.2605], ["O", 0.2706, 0.1536, 0.4358], ["O", 0.8542, 0.07, 0.3029], ["O", 0.0667, 0.2892, 0.1043], ["O", 0.4608, 0.0185, 0.0283], ["O", 0.2345, 0.0465, 0.1301], ["O", 0.2016, 0.4413, 0.8528], ["O", 0.2497, 0.4542, 0.0687], ["O", 0.3845, 0.6435, 0.0216], ["O", 0.3778, 0.6716, 0.5386], ["Ti", 0.1787, 0.7902, 0.9698], ["Nb", 0.7318, 0.3007, 0.6357], ["Nb", 0.7725, 0.554, 0.7501], ["Ti", 0.3053, 0.9768, 0.7615], ["O", 0.1017, 0.2531, 0.5012], ["O", 0.6596, 0.6332, 0.6975], ["O", 0.6666, 0.0246, 0.161], ["O", 0.8119, 0.5644, 0.1508], ["O", 0.0117, 0.2357, 0.856], ["O", 0.5064, 0.7446, 0.8106], ["Ti", 0.1139, 0.4365, 0.1693], ["Nb", 0.0038, 0.7337, 0.4202], ["O", 0.8977, 0.6557, 0.7352], ["O", 0.8714, 0.1092, 0.0522], ["Nb", 0.763, 0.6966, 0.2287], ["O", 0.336, 0.6313, 0.7527], ["Ti", 0.2654, 0.6094, 0.3894], ["O", 0.6657, 0.3932, 0.7881], ["O", 0.3844, 0.25, 0.0532], ["O", 0.5443, 0.8629, 0.3096], ["O", 0.4402, 0.058, 0.2703], ["O", 0.0503, 0.7951, 0.8898]]}, "run_times": ["r²SCAN and HSE06 on the channel's crystal in our DFT code (8 atoms): 46 s on 16 vCPUs (Intel Xeon).", "melt, quench and vibrations of the glass with PET-MAD, 6 runs (104 atoms): 1,478 to 1,916 s each on 4 vCPUs (AMD EPYC).", "r²SCAN relaxation of the glass in our DFT code, 6 runs (104 atoms): 357 to 1,342 s each on 16 vCPUs (AMD EPYC, Intel Xeon).", "levels of the glass in our DFT code, once with HSE06 and twice with dielectric-dependent PBE0, 6 runs (104 atoms): 288 to 648 s each on 16 vCPUs (AMD EPYC).", "melt and quench of the insulator on the channel with PET-MAD, 10 runs (226 atoms): 824 to 3,261 s each on 16 vCPUs (AMD EPYC).", "r²SCAN relaxation of the stack in our DFT code, 10 runs (226 atoms): 227 to 1,166 s each on 16 vCPUs (AMD EPYC, Intel Xeon)."]}